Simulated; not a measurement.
{"formula": "Ir3ZnGa2", "space_group": "P4/mmm", "property": "relaxed structure and formation energy", "method": {"name": "r²SCAN", "program": "our DFT code", "known_error": "On alloys and other crystals with few anions or none in our tests, it missed measured formation enthalpies by 0.05 eV per atom and volumes by 1.5% on average. Its competing phases and elements may have used one too. Put on one zero, their energies agreed within 0.13 meV per atom in nine of ten, but about one magnetic run in fifty ended in another state."}, "notes": ["A learned potential took the relaxation's first steps, and DFT finished it. No distortion of lower symmetry was looked for, except any that an order of spins or orbitals brings, so the crystal may be unstable against one.", "The values with spin–orbit coupling rest on a further run, with no atom moved. All the others leave it out. In our tests on six compounds, our DFT code and VASP differed by 0.01 eV per atom on average in the coupling's effect on the formation energy.", "The hull is built from a list of measured and predicted phases of these elements, in the same method. Most of those were relaxed by a learned potential and then loosely by DFT, which in a few left the potential's cell as it was.", "In our tests the cohesive energies of 22 transition metals missed by 0.4 eV per atom on average, and a compound carries its elements' errors in proportion.", "The states at the Fermi level are averaged over about 0.1 eV.", "A label such as Ir1 counts that element's sites, in the structure's order.", "The formation energy is relative to fcc Ir, hcp Zn and α-Ga.", "Our list of phases has no other structure of this formula, so none was compared."], "structure": {"cell": {"a": 3.014, "c": 9.039}, "sites": [["Ir", "1a", 0, 0, 0], ["Ir", "2g", 0, 0, 0.3298], ["Zn", "1d", 0.5, 0.5, 0.5], ["Ga", "2h", 0.5, 0.5, 0.1711]], "relaxed_in": "r²SCAN", "before_relaxation": {"source": "a calculated one from the Alexandria database", "space_group": "P4/mmm", "cell": {"a": 3.051, "c": 9.107}, "sites": [["Ir", "1a", 0, 0, 0], ["Ir", "2g", 0, 0, 0.329], ["Zn", "1d", 0.5, 0.5, 0.5], ["Ga", "2h", 0.5, 0.5, 0.1715]]}}, "values": {"formation_energy_eV_per_atom": -0.428, "energy_above_hull_meV_per_atom": 6, "cohesive_energy_eV_per_atom": 5.18, "band_gap_eV": 0.0, "states_at_fermi_level_per_eV_per_atom": 0.17, "unenhanced_sommerfeld_coefficient_mJ_per_K2_per_mol_of_atoms": 0.4, "density_g_per_cm3": 15.8, "volume_Å3_per_atom": 13.69, "magnetic_order": "none", "formation_energy_with_spin_orbit_eV_per_atom": -0.398, "band_gap_with_spin_orbit_eV": 0.0, "states_at_fermi_level_with_spin_orbit_per_eV_per_atom": 0.18, "dimensions_of_bonding": 3, "is_polar": false, "nearest_neighbours_Å": {"Ir–Ga": 2.57, "Ir–Zn": 2.63}, "neighbours": {"Ir1": "8 Ga at 2.63 Å and 6 Ir (2 at 2.98 and 4 at 3.01 Å)", "Ir2": "4 Ga at 2.57 Å, 4 Zn at 2.63 Å and 6 Ir (1 at 2.98, 4 at 3.01 and 1 at 3.08 Å)", "Zn": "8 Ir at 2.63 Å, 2 Ga at 2.97 Å and 4 Zn at 3.01 Å", "Ga": "8 Ir (4 at 2.57 and 4 at 2.63 Å), 1 Zn at 2.97 Å and 5 Ga (4 at 3.01 and 1 at 3.09 Å)"}, "lowest_mixture_of_other_formulas": [{"formula": "Ir4ZnGa3", "space_group": "P4/mmm", "share_of_atoms": 0.667, "formation_energy_eV_per_atom": -0.448, "structure_is_from": "Alexandria"}, {"formula": "Ir2ZnGa", "space_group": "Fm-3m", "share_of_atoms": 0.333, "formation_energy_eV_per_atom": -0.406, "structure_is_from": "the Materials Project"}], "energy_above_that_mixture_meV_per_atom": 6}, "notes_on_the_results": {"notes": ["The relaxed crystal is itself among the listed phases, one from Alexandria.", "No lower state came from starting with parallel spins."]}, "run_times": {"relaxation_and_ground_state": ["The learned potential PET-MAD, first guess at the structure, which DFT may not use (6 atoms): 13 s on 4 vCPUs (Intel Xeon).", "Our DFT code, r²SCAN single point, 5 runs (6 atoms): from 7 s (384 k-points, light settings) to 13 s (1,024 k-points) on 4 vCPUs (AMD EPYC), summing to 48 s.", "Our DFT code, r²SCAN relaxation (6 atoms, 432 k-points, 5 steps): 14 s on 4 vCPUs (AMD EPYC).", "Our DFT code, r²SCAN relaxation (6 atoms, 1,024 k-points, 4 steps): 11 s on 16 vCPUs (AMD EPYC).", "Our DFT code, r²SCAN single point with band energies (6 atoms, 486 k-points, bands at 247 k-points): 17 s on 4 vCPUs (AMD EPYC).", "Our DFT code, r²SCAN single point with density of states (6 atoms, 288 k-points, 2,304-point k-mesh for the density of states): 18 s on 4 vCPUs (AMD EPYC).", "Our DFT code, r²SCAN+SOC single point with density of states (6 atoms, 288 k-points, 2,304-point k-mesh for the density of states): 15 s on 16 vCPUs (AMD EPYC).", "Together these used 14 vCPU-minutes."]}}